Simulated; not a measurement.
{"material": "A free film of hexagonal (P-3m1) La2O3 with (01-11) faces, 6 layers of cations thick, in a 2×1 cell, at its crystal's own lattice, with 5 × (HF taken up) on each face of the cell", "series": ["A free film of hexagonal (P-3m1) La2O3 with (01-11) faces, 6 layers of cations thick, in a 2×1 cell, at its crystal's own lattice, with both faces ended alike. What changes is the ending.", "A free film of hexagonal (P-3m1) La2O3 with (01-11) faces, 6 layers of cations thick, in a 2×1 cell, at its crystal's own lattice, with n × (HF taken up) on each face of the cell. What changes is the number n."], "method": "Plane-wave PAW DFT in VASP 6.6.1, with static nuclei and a 600 eV cutoff, on a neutral periodic film of La24O36F10H10 with 14 Å of vacuum and a dipole correction. It was cut from the crystal's r²SCAN+rVV10 structure (indexed on a cell of 3.927, 3.927 and 6.079 Å at 90.0°, 90.0° and 120.0°), with a face of 7.855 × 7.237 Å at 74.3°. Energies are on a 1×2 k-mesh that is shifted off Γ. Levels are on a 2×2 one with Γ, which can miss a band's edge, and so are HSE06's energies, as differences from r²SCAN+rVV10's. One-shot HSE06 is HSE06's energy and levels on r²SCAN+rVV10's orbitals, without self-consistency. There is no vibrational energy, substrate or electrode. The learned potential PET-MAD, with an electrostatic term of ours, relaxed 1291 arrangements of a face on 1 cut of the crystal, with the inside held, and then 48 whole films. With its steps, r²SCAN+rVV10 relaxed 9 structures, and this is the lowest that keeps the phase. The others ended +0.01, +0.64, +0.65, +0.71, +0.78, +1.17, +1.18 and +1.27 eV from it. No larger cell was searched, and no other phase unless the film fell into it. Its cations were cut only as they can be in the face's smallest cell. Every atom was free, with no symmetry. The other functionals' values are single points on that structure and on its crystal's. By our own marks, a film keeps its phase if at most a twentieth of its middle layers' bonds break, as few are new, and as vectors they lie within 0.35 Å of the crystal's on average. A bond that moves by over 1.2 Å counts as broken.", "known_errors": ["We have no measured energy for this sort of ending.", "The crystals' ionisation energies in HSE06, one-shot or self-consistent, against 9 from photoemission on oxides and GaN: 7% off on average (our mark is 10%), and 3 are too large in size; the changes between them are 71% off (mark 50%), and 24 of 27 go the right way. This missed our marks.", "A search with twice the effort, from another seed, found a lower form, by over 0.02 J/m², in 3 of 34 films with an ending or moved ions that keep their phase. The largest gain was 0.09 J/m², or 8% of their mean surface energy.", "The records give the forms so found, but a film with no such start may have missed as much.", "With hydrogen on the faces, the levels depend on which of several nearly tied arrangements is lowest. In 33 of our first 94 watered films with several forms, those within 0.1 eV of each other differed by over 0.5 eV in the vacuum's step, and by up to 1.9 eV, or 30% of an ionisation energy.", "In PBEsol, Quantum ESPRESSO's energies for each area differ from VASP's by 1.1% on average, in 82 of our bare films.", "On average over the 28 of our bare La2O3 films that had both, one-shot HSE06 differs from self-consistent HSE06 by 0.1% in the energy for each area, +0.13 eV (+2.4%) in the ionisation energy and +0.15 eV (+3.5%) in the gap."], "thickness_at_the_crystal's_density_nm": 1.78, "r²SCAN+rVV10_phase": "Of the 96 bonds that its middle has as cut, it has broken 2, and it has made 0 new. As vectors they lie 0.12 Å from the crystal's. The coordination there is 5.9. So it keeps its phase.", "energies": {"about": "The film's energy over that of its crystal and the gases, for the area of its two faces, so it's their mean. The cell takes up 10 HF, as free molecules at 0 K.", "surface_energy_J_per_m2": {"r²SCAN+rVV10": -2.142, "r²SCAN": -2.176, "PBEsol": -1.917, "LDA": -2.267, "one-shot HSE06": -2.013}, "the_compound's_usual_phase": "hexagonal (P-3m1)", "the_film's_energy_over_that_phase's_crystal_and_the_gases_meV_per_cation": {"r²SCAN+rVV10": -609.7, "r²SCAN": -619.1, "PBEsol": -545.5, "LDA": -645.2, "one-shot HSE06": -572.8}, "coverage": "9.14 × (HF taken up) per nm²", "energy_of_the_change_from_the_bare_film_eV": {"for": "each (HF taken up)", "r²SCAN+rVV10": -2.1, "r²SCAN": -1.999, "PBEsol": -1.801, "LDA": -2.133, "one-shot HSE06": -1.835, "methods_agree_on_the_sign": "yes"}}, "r²SCAN+rVV10_stress": {"about": "The film's stress beyond its crystal's, as the mean of its two faces. It's positive where a face would shrink, and x is along the cell's first axis.", "surface_stress_N_per_m": {"xx": -1.02, "yy": -1.57, "xy": -0.14}}, "levels_eV": {"the_top's_vacuum_over_the_bottom's": {"r²SCAN+rVV10": 0.0, "r²SCAN": 0.0, "PBEsol": 0.0, "LDA": 0.0}, "about_the_edges": "Against the vacuum beside each face. The film's own edges are its last filled and first empty levels, wherever in the film they lie. The crystal's edges are those of the bulk, placed by the mean potential at the middle layers' cations, so they leave out surface states and confinement.", "the_film's_own_edges": {"r²SCAN+rVV10": {"top": {"ionisation_energy": 6.21, "electron_affinity": 1.91}, "bottom": {"ionisation_energy": 6.2, "electron_affinity": 1.91}, "gap": 4.3}, "one-shot HSE06": {"top": {"ionisation_energy": 6.94, "electron_affinity": 1.38}, "bottom": {"ionisation_energy": 6.93, "electron_affinity": 1.37}, "gap": 5.56}}, "the_crystal's_edges": {"r²SCAN+rVV10": {"top": {"ionisation_energy": 6.29, "electron_affinity": 2.03}, "bottom": {"ionisation_energy": 6.28, "electron_affinity": 2.03}, "gap": 4.25}, "one-shot HSE06": {"top": {"ionisation_energy": 7.0, "electron_affinity": 1.5}, "bottom": {"ionisation_energy": 7.0, "electron_affinity": 1.5}, "gap": 5.5}}, "change_in_the_crystal's_ionisation_energy_from_the_bare_film_as_the_faces'_mean": {"r²SCAN+rVV10": 1.02, "one-shot HSE06": 1.03, "methods_agree_on_the_sign": "yes"}}, "r²SCAN+rVV10_structure": {"about": "Coordinations are Hoppe's effective ones, with their weighted bond lengths. An anion's charge is Bader's, with its hydrogens'. A face's anions are those down to 1.2 Å under its outer layer of cations.", "space_group_within_0.05_A": "P-1", "its_cut_leaves_two_like_faces": true, "the_crystal": {"coordination": 6.0, "bond_A": 2.45, "bader_charge_e": 2.08, "anions": ["4 O on 4 cations at 2.38 Å, -1.36 e", "2 O on 6 cations at 2.71 Å, -1.43 e"]}, "layers_of_cations_from_the_top": {"coordination": [7.4, 6.1, 5.9, 5.9, 6.1, 7.4], "bond_A": [2.473, 2.444, 2.448, 2.448, 2.444, 2.473], "bader_charge_e": [2.23, 2.11, 2.08, 2.08, 2.11, 2.23]}, "spacings_between_them_A": [3.236, 3.02, 2.978, 3.02, 3.235], "their_changes_from_the_crystal's_percent": [9.0, 1.8, 0.3, 1.7, 9.0], "each_face's_anions_and_any_foreign_ones_inside": {"top": ["2 F on 2 cations at 2.38 Å, -0.80 e", "1 F on 3 cations at 2.43 Å, -0.81 e", "1 O on 5 cations at 2.56 Å, -1.36 e", "1 OH on 2 cations at 2.39 Å, -0.71 e", "2 OH on 3 cations at 2.55 Å, -0.73 e", "1 OH on 4 cations at 2.67 Å, -0.75 e"], "bottom": ["2 F on 2 cations at 2.38 Å, -0.80 e", "1 F on 3 cations at 2.43 Å, -0.81 e", "1 O on 5 cations at 2.56 Å, -1.36 e", "1 OH on 2 cations at 2.39 Å, -0.71 e", "2 OH on 3 cations at 2.55 Å, -0.72 e", "1 OH on 4 cations at 2.67 Å, -0.75 e"], "inside": ["4 F on 4 cations at 2.61 Å, -0.82 e", "2 OH on 5 cations at 2.73 Å, -0.80 e"]}, "cell_A": [[7.855, 0.0, 0.0], [1.964, 6.965, 0.0], [0.0, 0.0, 34.3]], "fractional_positions": {"H": "0.7623 0.6432 0.7960; 0.2641 0.2647 0.7819; 0.6098 0.1895 0.7806; 0.1114 0.6042 0.7359; 0.8806 0.3533 0.6490; 0.8555 0.7006 0.3509; 0.6247 0.4496 0.2641; 0.1263 0.8644 0.2194; 0.4720 0.7892 0.2181; 0.9739 0.4107 0.2040", "O": "0.8563 0.6119 0.7770; 0.6562 0.2212 0.7563; 0.2372 0.2418 0.7552; 0.5866 0.6460 0.7118; 0.0577 0.6025 0.7103; 0.7380 0.2905 0.6798; 0.2927 0.8150 0.6612; 0.7999 0.8218 0.6582; 0.3859 0.3850 0.6334; 0.9251 0.3943 0.6242; 0.5106 0.9521 0.6032; 0.0106 0.9651 0.6030; 0.6066 0.5703 0.5719; 0.1056 0.5811 0.5696; 0.2170 0.1457 0.5449; 0.7109 0.1452 0.5436; 0.8184 0.7199 0.5162; 0.3217 0.7186 0.5159; 0.4145 0.3353 0.4841; 0.9177 0.3341 0.4838; 0.0253 0.9088 0.4564; 0.5191 0.9082 0.4551; 0.6305 0.4728 0.4304; 0.1295 0.4837 0.4281; 0.7256 0.0888 0.3970; 0.2255 0.1018 0.3968; 0.8110 0.6596 0.3758; 0.3502 0.6688 0.3666; 0.9362 0.2322 0.3418; 0.4435 0.2388 0.3388; 0.9981 0.7634 0.3202; 0.6785 0.4514 0.2897; 0.1495 0.4078 0.2882; 0.4989 0.8121 0.2448; 0.0799 0.8327 0.2437; 0.8798 0.4419 0.2230", "F": "0.5305 0.9182 0.7745; 0.3030 0.6141 0.7612; 0.0038 0.9982 0.7475; 0.4977 0.0541 0.6901; 0.1382 0.1996 0.6879; 0.5977 0.8540 0.3120; 0.2383 0.9999 0.3099; 0.7322 0.0556 0.2526; 0.4331 0.4398 0.2388; 0.2055 0.1357 0.2255", "La": "0.9018 0.3475 0.7343; 0.3101 0.9003 0.7300; 0.7674 0.8631 0.7283; 0.4305 0.3850 0.7106; 0.5888 0.6548 0.6411; 0.0890 0.6592 0.6375; 0.7146 0.1139 0.6241; 0.2290 0.1133 0.6232; 0.3964 0.4138 0.5509; 0.8963 0.4140 0.5503; 0.5293 0.8790 0.5364; 0.0296 0.8835 0.5360; 0.7065 0.1704 0.4640; 0.2068 0.1750 0.4636; 0.8398 0.6399 0.4497; 0.3398 0.6402 0.4491; 0.5071 0.9406 0.3768; 0.0215 0.9401 0.3759; 0.6471 0.3948 0.3625; 0.1474 0.3991 0.3589; 0.3056 0.6689 0.2894; 0.9687 0.1908 0.2717; 0.4259 0.1535 0.2700; 0.8343 0.7064 0.2657"}}, "run_times": ["a crystal's r²SCAN+rVV10 relaxation in VASP, with steps from PET-MAD (5 atoms): 461 s on 8 vCPUs (AMD EPYC).", "a search of the faces with the learned potential PET-MAD, 5 runs (30 to 80 atoms): 106 to 1,369 s each on 16 vCPUs (AMD EPYC).", "a film's r²SCAN+rVV10 relaxation in VASP, with steps from PET-MAD (30 atoms): 1,493 s on 16 vCPUs (AMD EPYC).", "a film's r²SCAN+rVV10 relaxation in VASP, with steps from PET-MAD, 12 runs (80 atoms): 1,125 to 2,408 s each on 32 vCPUs (AMD EPYC, Intel Xeon).", "relaxations with the learned potential PET-MAD (80 atoms): 74 s on 8 vCPUs (Intel Xeon).", "a film's single points in VASP, in r²SCAN+rVV10, r²SCAN, PBEsol and the LDA, with Bader's charges by critic2 (80 atoms): 2,868 s on 32 vCPUs (Intel Xeon).", "a film's one-shot HSE06 single point in VASP, after one in r²SCAN+rVV10 (80 atoms): 2,475 s on 32 vCPUs (AMD EPYC).", "a crystal's single points in VASP, in r²SCAN+rVV10, r²SCAN, PBEsol and the LDA, with Bader's charges by critic2, 3 runs (5 to 10 atoms): 144 to 205 s each on 8 vCPUs (AMD EPYC, Intel Xeon).", "a crystal's one-shot HSE06 single point in VASP, after one in r²SCAN+rVV10, 3 runs (5 to 10 atoms): 117 to 277 s each on 8 vCPUs (AMD EPYC).", "a film's single points in VASP, in r²SCAN+rVV10, r²SCAN, PBEsol and the LDA, with Bader's charges by critic2 (30 atoms): 619 s on 16 vCPUs (Intel Xeon).", "a film's one-shot HSE06 single point in VASP, after one in r²SCAN+rVV10 (30 atoms): 943 s on 16 vCPUs (AMD EPYC).", "a film's HSE06 single point in VASP, after one in r²SCAN+rVV10 (30 atoms): 4,496 s on 32 vCPUs (AMD EPYC).", "a crystal's HSE06 single point in VASP, after one in r²SCAN+rVV10 (5 atoms): 1,237 s on 16 vCPUs (AMD EPYC).", "a molecule's r²SCAN+rVV10 relaxation in VASP, and its single points in the other functionals (2 atoms): 496 s on 16 vCPUs (AMD EPYC)."]}